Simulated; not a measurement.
{"formula": "FeRhPtCu", "space_group": "F-43m", "property": "optical response and colour of a metal", "method": {"name": "r²SCAN", "program": "dft", "known_error": "In our tests on 21 metals, its reflectance near 633 nm missed the measured one by 4 percentage points in the median, but by 19 to 28 in copper, TiN and AuAl₂, and in an earlier test by 38 in VN."}, "notes": ["The spectrum is that of independent particles, without local fields or spin–orbit coupling. The free electrons' damping isn't calculated, but taken as 0.1 eV. The transitions between bands are smeared by 0.1 eV, and their lifetimes, which would smooth peaks and dips, are left out.", "A reflectance is a flat surface's at normal incidence, and the colour is that of its mirror reflection in daylight. They and ε are means over polarisations. The film is free-standing and has that mean ε, and the sunlight is AM1.5G. The sphere is far smaller than the wavelength, and a value for a range is a mean over photon energy.", "r²SCAN puts the filled d bands of Cu too high, so any transitions from them begin too low, in a true metal by some tenths of an eV. These are the figures of the magnetic order that is given, and can change much with that order. The plasma energy and colour can be far off if the moments are false.", "The lowest plasmon is taken as the first energy at which ε₁ rises through zero with an ε₂ under 2, or under 5 if that zero is sharp.", "The remaining notes are on the crystal's structure and ground state.", "r²SCAN puts the magnetic metals Cr, Fe and Co too low in energy beside many of their compounds, so one that has been made can seem unstable, most of all where that element is among its competing phases.", "The magnetic orders were compared without spin–orbit coupling, which is strong on Rh, and can change which is lowest.", "r²SCAN can give a metal moments that are too large, or that the real one lacks, and can choose the wrong order."], "structure": {"cell": {"a": 5.971}, "sites": [["Fe", "4a", 0, 0, 0], ["Rh", "4c", 0.25, 0.25, 0.25], ["Pt", "4d", 0.75, 0.75, 0.75], ["Cu", "4b", 0.5, 0.5, 0.5]], "relaxed_in": "r²SCAN", "starting_structure": "a calculated one from the Alexandria database"}, "values": {"unscreened_plasma_energy_of_free_electrons_eV": 5.05, "lowest_plasmon_eV": null, "interband_onset_eV": null, "reflectance_percent": {"450 nm": 63, "550 nm": 67, "633 nm": 64, "650 nm": 65}, "permittivity_at_633_nm": {"ε1": -3.2, "ε2": 36}, "interband_ε2": {"0.5 eV": 22, "0.75 eV": 23, "1 eV": 38, "1.25 eV": 47, "1.5 eV": 31, "2 eV": 36, "3 eV": 17, "5 eV": 6.1}, "plasmonic_quality_−ε1/ε2_at_633_nm": 0.09, "colour_CIELAB": {"L*": 85, "a*": -2, "b*": 3, "C*": 4}, "sunlight_absorbed_by_an_opaque_piece_percent": 36, "daylight_through_a_10_nm_film_percent": 13, "absorption_of_a_small_sphere_in_water_um2_per_um3": {"400 to 700 nm": 11, "700 to 1350 nm": 3.3}, "mean_interband_ε2_from_800_to_2500_nm": 33}, "ground_state": {"method": "r²SCAN", "program": "dft", "energy_above_hull_meV_per_atom": 8, "magnetic_order": "ferromagnetic"}, "notes_on_the_results": {"notes": ["The mean ε₁ first rises through zero at 0.72 eV, but with an ε₂ of 28 that is too damped to count as a plasmon. The mean ε has no plasmon up to 24 eV.", "Up to 8 eV, the mean ε₂ of the transitions between bands has local peaks of 47 at 1.2 eV and 43 at 1.8 eV. It is already over 1 at 0.3 eV, the lowest energy that is looked at, so no onset is given.", "The absorption of a small sphere of it in water has no strong, clear peak between 0.5 and 5 eV, but rises to 86 μm² per μm³ by 5 eV. The sphere's plasmon needs ε₁ near −3.5 and a small ε₂."]}, "run_times": {"this_property": ["r²SCAN single point with independent-particle optics (4 atoms, 16×16×16 k-mesh, 71 bands, k·p interpolation between the k-points, spin-polarised): 98 s on 4 vCPUs (AMD EPYC)."]}}